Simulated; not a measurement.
{"formula": "Sr2In3", "space_group": "Cmce", "property": "relaxed structure and formation energy", "method": {"name": "r²SCAN", "program": "dft", "known_error": "On alloys and other crystals with few anions or none in our tests, it missed measured formation enthalpies by 0.05 eV per atom and volumes by 1.5% on average. Its competing phases and elements may have used any of our builds. Put on one zero, their energies agreed within 0.13 meV per atom in nine of ten, but about one magnetic run in fifty ended in another state."}, "notes": ["A learned potential took the relaxation's first steps, and DFT finished it. No distortion of lower symmetry was looked for, except any that an order of spins or orbitals brings, so the crystal may be unstable against one.", "The hull is built from a list of measured and predicted phases of these elements, in the same method. Most of those were relaxed by a learned potential and then loosely by DFT, which in a few left the potential's cell as it was.", "The states at the Fermi level are averaged over about 0.1 eV.", "A label such as In1 counts that element's sites, in the structure's order.", "The formation energy is relative to fcc Sr (ferromagnetic in r²SCAN, unlike the real metal; the moments lower that metal by about 8 meV per Sr atom) and tetragonal In."], "values": {"formation_energy_eV_per_atom": -0.515, "energy_above_hull_meV_per_atom": 83, "cohesive_energy_eV_per_atom": 2.67, "band_gap_eV": 0.0, "states_at_fermi_level_per_eV_per_atom": 0.5, "unenhanced_sommerfeld_coefficient_mJ_per_K2_per_mol_of_atoms": 1.18, "density_g_per_cm3": 5.3, "volume_Å3_per_atom": 32.59, "magnetic_order": "none", "dimensions_of_bonding": 3, "is_polar": false, "nearest_neighbours_Å": {"In–In": 2.99, "Sr–In": 3.45}, "neighbours": {"Sr": "10 In at 3.45 to 4.15 Å and 5 Sr (1 at 4.05, 2 at 4.09 and 2 at 4.27 Å)", "In1": "4 In at 2.99 Å and 8 Sr (4 at 3.76, 2 at 3.94 and 2 at 4.15 Å) [icosahedron]", "In2": "4 In (2 at 2.99 and 2 at 3.16 Å) and 6 Sr (2 at 3.45, 2 at 3.51 and 2 at 3.71 Å)"}, "lowest_mixture_of_other_formulas": [{"formula": "SrIn2", "space_group": "P6_3/mmc", "share_of_atoms": 0.6, "formation_energy_eV_per_atom": -0.621, "structure_is_from": "the Materials Project"}, {"formula": "SrIn", "space_group": "Fdd2", "share_of_atoms": 0.4, "formation_energy_eV_per_atom": -0.564, "structure_is_from": "the Materials Project"}], "energy_above_that_mixture_meV_per_atom": 83}, "structure": {"cell": {"a": 6.329, "b": 11.741, "c": 8.771}, "sites": [["Sr", "8f", 0, 0.1549, 0.398], ["In", "4a", 0, 0, 0], ["In", "8e", 0.25, 0.3911, 0.25]], "relaxed_in": "r²SCAN", "before_relaxation": {"source": "a calculated one from the Alexandria database", "space_group": "Cmce", "cell": {"a": 6.336, "b": 11.759, "c": 8.912}, "sites": [["Sr", "8f", 0, 0.1532, 0.3993], ["In", "4a", 0, 0, 0], ["In", "8e", 0.25, 0.3895, 0.25]]}}, "notes_on_the_results": {"notes": ["Another structure of this formula, one from Alexandria in space group Fdd2, lies 37 meV per atom below the crystal. That structure has a formation energy of −0.552 eV per atom and 32.0 Å³ per atom, and is listed with 10 atoms in its primitive cell. On its own mesh of k-points, that structure's gap is zero in r²SCAN.", "No moments survive from a start with parallel spins."]}, "run_times": {"relaxation_and_ground_state": ["The learned potential PET-MAD, first guess at the structure, which DFT may not use (10 atoms): 12 s on 4 vCPUs (Intel Xeon).", "r²SCAN single point, 4 runs (10 atoms): from 11 s (96 k-points, light settings) to 34 s (320 k-points) on 4 vCPUs (Intel Xeon), summing to 1.7 min.", "r²SCAN relaxation, 2 runs (10 atoms): 9 s (320 k-points, 4 steps) and 10 s (144 k-points, 6 steps) on 16 vCPUs (AMD EPYC).", "r²SCAN single point with band energies (10 atoms, 160 k-points, bands at 152 k-points): 24 s on 16 vCPUs (Intel Xeon).", "Together these used 19 vCPU-minutes."]}}